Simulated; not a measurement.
{"formula": "GdV2Al20", "space_group": "Fd-3m", "property": "surface energy and work function", "of": {"face": "(1 1 0)", "terminations": ["4.5 Al (out of 5 Al), with 2 Al at 0.99 Å beneath it as cut", "0.5 Al (out of 5 Al), with GdVAl5 at 1.35 Å, 5 Al at 2.73 Å, 2 Al at 3.72 Å, VAl at 3.89 Å, 2 Al at 4.07 Å, 5 Al at 5.06 Å, GdVAl5 at 6.44 Å, 5 Al at 7.82 Å and 2 Al at 8.82 Å beneath it as cut"]}, "method": {"name": "r²SCAN on a slab", "program": "dft", "known_error": "In our r²SCAN tests on four faces of Fe and Ni, work functions were 0.25 to 1.0 eV too low, and Fe's mean surface energy matched measurement; other magnets' are untested."}, "notes": ["The slab was started in the crystal's magnetic order, and no other was tried at the face.", "The surface stress is rough: in our test on one face of a metal, it went from 0.8 to 1.9 N/m with the mesh and the thickness.", "The moments are sizes, for each element's outermost atoms, however deep those lie. Each is within a sphere whose radius is about 0.4 of its atom's shortest bond, so a change in that bond at the face changes the value by that alone.", "The cut shares one plane's atoms unevenly between the two sides, and a face that ends in a whole plane can have very different values.", "The slab's two sides differ, so its energy and stress are their means, and any pair of numbers is in the order of the terminations.", "The slab is bare and stoichiometric. A learned potential (PET-OMat, with Tb for Gd) chose its cut and starting positions, from which r²SCAN relaxed it, with its middle held. A reconstruction may have been missed, and no other thickness was tried.", "The remaining notes are on the crystal's structure and ground state.", "r²SCAN can choose the wrong magnetic order in a metal."], "caution": "The crystal's structure or ground state is in some doubt; see the notes after the results.", "values": {"mean_surface_energy_J_per_m2": 1.32, "work_function_eV": [4.12, 4.2], "mean_tensile_surface_stress_averaged_over_directions_N_per_m": 1.3, "outer_atoms_move_out_from_slab_middle_A": [{"Al": {"least": -0.2, "greatest": 0.06}}, {"Al": -0.15}], "moment_within_spheres_of_topmost_atoms_μB": [{"Gd": 7.08}, {"Gd": 7.12}], "their_moment_within_spheres_in_the_crystal_μB": [{"Gd": 7.06}, {"Gd": 7.06}]}, "structure": {"origin_choice": 2, "cell": {"a": 14.405}, "sites": [["Gd", "8a", 0.125, 0.125, 0.125], ["V", "16d", 0.5, 0.5, 0.5], ["Al", "16c", 0, 0, 0], ["Al", "48f", 0.4869, 0.125, 0.125], ["Al", "96g", 0.0588, 0.0588, 0.3257]], "relaxed_in": "r²SCAN", "starting_structure": "a calculated one from the Open Quantum Materials Database", "slab": {"atoms": 184, "thickness_A": 20.4, "surface_cell": {"a": 10.19, "b": 14.41, "gamma": 90.0}}}, "ground_state": {"method": "r²SCAN", "program": "dft", "energy_above_hull_meV_per_atom": 0, "magnetic_order": "antiferromagnetic", "kind_of_order_is_decided_in_this_method": false}, "notes_on_the_results": {"notes": ["The cut breaks 39.5 Al–Al (2.68 to 3.08 Å), 7.5 Gd–Al (3.12 to 3.19 Å) and 7.5 V–Al (2.55 to 2.78 Å) bonds per nm², for the two new faces together.", "Another cut of this face gives 1.3 J/m², as the mean of its two sides.", "Another cut of this face gives 1.3 J/m².", "The remaining notes are on the crystal's structure and ground state.", "The magnetic order is undecided, since the lowest states are too close to rank with confidence."]}, "run_times": {"this_property": ["The learned potential PET-OMat, first guess at the structure, which DFT may not use (92 atoms): 11 s on 4 vCPUs (AMD EPYC).", "The learned potential PET-OMat, screening and relaxations of candidate slabs, 5 runs: from 8 s (at most 96 atoms) to 4.4 min (at most 200 atoms, 4 faces) on 16 vCPUs, summing to 9.5 min.", "r²SCAN relaxation in a fixed cell, 5 runs (184 atoms, 12 k-points, spin-polarised, cell with vacuum): from 9.7 min to 15 min (both of those: 5 steps) on 32 vCPUs (Intel Xeon), summing to 65 min.", "r²SCAN relaxation in a fixed cell, 2 runs (92 atoms, 16 k-points, spin-polarised, cell with vacuum, 5 steps): 4.3 to 5.8 min each on 16 vCPUs.", "r²SCAN single point, 5 runs (184 atoms, 24 k-points, spin-polarised, cell with vacuum): 11 to 20 min each on 32 vCPUs (Intel Xeon), summing to 76 min.", "r²SCAN single point, 5 runs (92 atoms, spin-polarised): from 2.8 min (180 k-points) to 11 min (36 k-points, cell with vacuum) on 16 vCPUs, summing to 30 min.", "Together these used 89 vCPU-hours.", "These runs were for 7 cuts of its faces together."]}}